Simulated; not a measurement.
{"formula": "Ba4Bi2O", "space_group": "I4mm", "property": "point defect", "of": {"defect": "F on O's site"}, "method": {"name": "HSE06 supercell at one k-point, with the atoms held where r²SCAN+rVV10 left them after a search in PBEsol, and corrected for its size", "program": "VASP 6.6.1, with our DFT code for the band gap and the permittivities, and pydefect 0.10.1 for the correction"}, "notes": ["Charges from +1 to −1 were calculated, in a supercell of 56 atoms whose images lie 10.5 Å apart. There, at one mean-value k-point, away from Γ, VASP relaxed twelve defect structures with PBEsol, and then, with r²SCAN+rVV10, the best at each charge that the defect held. A relaxation stops, often at its first step in the second functional, once it is predicted to gain under 4 meV more in the first or 8 meV in the second, and that gain is counted. One that runs out of steps may have up to 50 meV left. The size correction (after Kumagai and Oba) uses a static permittivity of 19 to 24 by axis.", "Only the nearest neighbours are listed, so longer bonds may be left out.", "A shallow level's depth isn't the hybrid's own, since the model takes its mass and permittivity from the study in r²SCAN.", "The remaining notes are on the crystal's structure and ground state.", "The ground state's two gaps alone don't show whether spin–orbit coupling has inverted the bands.", "Without spin–orbit coupling, the gap in r²SCAN+rVV10 of a compound of Pb, Bi or Po can be far wider than the real one, as it is in PbTe and Bi₂Te₃.", "With spin–orbit coupling a gap in r²SCAN+rVV10 is usually too narrow, unless the bands are inverted, so it needn't be nearer the real one than the gap without."], "structure": {"cell": {"a": 5.26, "c": 18.766}, "sites": [["Ba", "2a", 0, 0, 0], ["Ba", "2a", 0, 0, 0.3436], ["Ba", "4b", 0, 0.5, 0.1632], ["Bi", "2a", 0, 0, 0.5276], ["Bi", "2a", 0, 0, 0.8023], ["O", "2a", 0, 0, 0.144]], "relaxed_in": "r²SCAN+rVV10", "starting_structure": "a calculated one from the Materials Project"}, "values": {"host_band_gap_eV": 1.07, "stable_charges": [1, 0], "transition_levels": [{"charges": "+1/0", "above_valence_band_eV": 1.07, "below_conduction_band_eV": 0.0, "kind": "shallow donor"}]}, "ground_state": {"method": "r²SCAN+rVV10", "program": "our DFT code", "energy_above_hull_meV_per_atom": 0, "magnetic_order": "none"}, "notes_on_the_results": {"notes": ["VASP then ran HSE06 on two of the defect's structures and on the perfect cell, with the atoms held. Those are the states that were stable in r²SCAN or might become so, and the hybrid hasn't tested any other charge. The valence-band top is the perfect cell's highest level, moved by r²SCAN's step from its k-point to the true top, and the gap of 1.1 eV is HSE06's by our DFT code. These values leave out spin–orbit coupling, which narrows the ground state's gap by 0.52 eV.", "As the Fermi level rises through the gap, the defect's charge goes from +1 to 0. (+1/0) is shallow: no deeper state of its electron was found, and a hydrogen-like model with a calculated band mass of 0.22 free-electron masses binds it by under 0.01 eV. No negative state was found to be stable in the gap.", "Counting from the valence-band top, the study from r²SCAN+rVV10's energies, in the same gap, has (+1/0) shallow, under 0.01 eV from the conduction-band bottom by a hydrogen-like model.", "At a charge of +1, it has 5 Ba at 2.75 to 2.87 Å, where O had 5 Ba at 2.65 to 2.70 Å."], "on_the_method": {"known_error": "Twenty donors' levels were 0.13 eV from measured ones on average, but the eight deeper than 0.1 eV were 0.3 off and the worst 1.2."}}, "run_times": {"this_property": ["Our DFT code, r²SCAN single point, 2 runs (7 atoms): 6 s (36 k-points) and 18 s (147 k-points) on 4 vCPUs (Intel Xeon).", "Our DFT code, r²SCAN single point with band energies, 2 runs (7 atoms, 100 k-points): 8 s (bands at 3 k-points) and 15 s (bands at 59 k-points) on 4 vCPUs.", "Our DFT code, HSE06 single point with band energies (7 atoms, 75 k-points, bands at 1 k-point): 65 s on 16 vCPUs (AMD EPYC).", "Our DFT code, r²SCAN single point with band energies (7 atoms, 64 k-points, bands at 4 k-points): 9 s on 4 vCPUs (AMD EPYC).", "Our DFT code, r²SCAN DFPT Γ-point phonons, permittivity and Born charges with their ground state (7 atoms, 100 k-points, 600-point k-mesh for the density and further k-points of its own for the field's response): 52 s on 16 vCPUs (AMD EPYC).", "pydefect, finite-size charge corrections, 13 runs: 2 to 3 s each on 4 vCPUs, summing to 30 s.", "Its runs, timed or not, include those on the perfect crystal, and the semilocal search for the defect's structures."]}}